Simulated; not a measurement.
{"formula": "La2NiO4", "space_group": "Cmce", "property": "vacancy", "of": {"defect": "La vacancy", "charge": 0}, "method": {"name": "r²SCAN+U (U = 2.4 eV on Ni) supercell, relaxed in a fixed cell", "program": "dft"}, "notes": ["It is in an antiferromagnetic supercell of 84 atoms that repeats every 11.2 Å.", "In the compound the chemical potential of La is at most its element's, and wherever it is lower, the vacancy costs less by as much.", "Only the neutral defect was calculated, though in a crystal with a gap a charged one may cost less.", "The remaining notes are on the crystal's structure and ground state.", "In our tests on oxides of divalent Mn or Ni, the gap in r²SCAN with a U was mostly too narrow, by up to 1.8 eV.", "r²SCAN+U can choose the wrong magnetic order, or give one to a crystal that really has none."], "structure": {"cell": {"a": 5.475, "b": 12.444, "c": 5.609}, "sites": [["La", "8f", 0, 0.1366, 0.4874], ["Ni", "4a", 0, 0, 0], ["O", "8e", 0.25, 0.4865, 0.25], ["O", "8f", 0, 0.1778, 0.0527]], "relaxed_in": "r²SCAN+U (U = 2.4 eV on Ni)", "starting_structure": "a measured one from the Crystallography Open Database"}, "values": {"formation_energy_with_its_atom_put_in_its_element_eV": 9.3, "element_as": "double hcp La (space group P6_3/mmc)", "change_of_net_moment_muB": 1.0}, "ground_state": {"method": "r²SCAN+U", "program": "dft", "energy_above_hull_meV_per_atom": 10, "magnetic_order": "antiferromagnetic"}, "notes_on_the_results": {"notes": ["Relaxing moves the nearest atoms: 8 O by 0.12 to 0.42 Å outwards. The only distance that shortens by 0.4 Å or more, to under 3.6 Å, is La–O, from 3.21 to 2.67 Å.", "The crystal's gap in r²SCAN+U is 2.48 eV, and the vacancy leaves 3.0 empty states in it, about 0.7 eV above the valence band, and 5.0 empty states in it, about 2.0 eV above the valence band (from 1.7 to 2.3 eV in this cell). Further empty levels lie down to about 0.1 eV under the conduction band.", "If La's charge in the crystal is +3, as was assumed, its vacancy leaves three holes. A U can hold them on single atoms, so relaxations were started with them on chosen atoms, and with none chosen. In the lowest, they go mainly to 1 Ni at 3.2 Å, 1 Ni at 3.3 Å and 1 Ni at 4.5 Å from the empty site. The moment within those atoms' spheres is 0.7 to 0.8 μB, against 1.6 in the crystal. Of the four starts, one ended in that state. The start on 2 Ni at 3.2 Å and 1 Ni at 3.3 Å ended with them on 1 Ni at 3.2 Å, 1 Ni at 3.3 Å and 1 Ni at 7.1 Å, 0.04 eV higher. The start on 1 Ni at 3.2 Å, 1 Ni at 4.5 Å and 1 Ni at 6.0 Å ended with them on 1 Ni at 3.2 Å, 1 Ni at 4.5 Å and 1 Ni at 6.0 Å, 0.09 eV higher. The start with none chosen ended with them on 1 Ni at 3.3 Å and 2 Ni at 6.0 Å, at about the same energy, and with a net moment of 3.0 μB in the cell against the lowest's 1.0. No start put a lone hole on a single anion. Other placements may be lower.", "A learned potential (PET-OMat) gave DFT its first guess, and found no other low minimum by pushing the atoms around this vacancy. Two further starting structures for DFT had a new bond between two of the vacancy's anions. Those gave no clearly lower form. Also relaxed: the same site from a starting structure with bonded anions, 0.08 eV higher (its largest move is O's 0.45 Å and its shortest new contact is La–O at 2.69 Å)."]}, "run_times": {"this_property": ["The learned potential PET-OMat, relaxations of a supercell with a vacancy (83 atoms, 1 defect position): 70 s on 16 vCPUs (AMD EPYC).", "r²SCAN+U relaxation in a fixed cell, 11 runs (8 k-points, spin-polarised): from 94 s (84 atoms, 5 steps) to 14 min (83 atoms, 20 steps) on 16 vCPUs (AMD EPYC), summing to 76 min.", "r²SCAN+U single point, 2 runs (14 atoms, spin-polarised): 21 s (96 k-points) and 50 s (48 k-points) on 4 vCPUs.", "r²SCAN+U single point, 2 runs (83 atoms, 16 k-points, spin-polarised): 3.1 to 3.4 min each on 16 vCPUs (AMD EPYC).", "Together these used 22 vCPU-hours.", "Its runs, timed or not, include those on the perfect crystal, but not any shared ones behind its element's energy."]}}